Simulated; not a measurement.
{"formula": "Sr3Cu3(PO4)4", "space_group": "C2/c", "property": "surface energy and band edges", "of": {"face": "(0 0 1)", "terminations": ["Cu, with CuO at 0.46 Å, O at 0.68 Å, O at 1.18 Å and O at 1.47 Å beneath it as cut", "CuO, with O at 0.22 Å, O at 0.72 Å, PO at 1.05 Å, O at 1.28 Å, PO at 1.39 Å, Sr at 1.66 Å, O at 2.42 Å, O at 2.68 Å, Sr at 3.39 Å, O at 4.09 Å, O at 4.35 Å, Sr at 5.11 Å, PO at 5.38 Å, O at 5.49 Å, PO at 5.72 Å, O at 6.05 Å, O at 6.55 Å, CuO at 6.78 Å, Cu at 7.23 Å, CuO at 7.69 Å, O at 7.91 Å, O at 8.42 Å and PO at 8.75 Å beneath it as cut"]}, "method": {"name": "r²SCAN on a slab", "program": "dft"}, "notes": ["The cut breaks 13.4 Cu–O (1.91 to 2.03 Å) and 4.5 Sr–O (2.60 Å) bonds per nm², for the two new faces together.", "The slab's two sides differ, so its energy and stress are their means, and any pair of numbers is in the order of the terminations.", "The slab is bare and stoichiometric. A learned potential (PET-OMat) chose its cut and starting positions, from which r²SCAN relaxed it, with its middle held.", "The remaining notes are on the crystal's structure and ground state.", "r²SCAN can choose the wrong magnetic order, or give one to a crystal that really has none."], "caution": "Some of these results are doubtful; see the notes after them.", "structure": {"cell": {"a": 18.144, "b": 4.923, "c": 17.304, "beta": 117.23}, "sites": [["Sr", "4e", 0, 0.215, 0.25], ["Sr", "8f", 0.1518, 0.1922, 0.138], ["Cu", "4c", 0.25, 0.25, 0], ["Cu", "8f", 0.1014, 0.2393, 0.4701], ["P", "8f", 0.018, 0.2991, 0.6009], ["P", "8f", 0.2198, 0.2436, 0.3808], ["O", "8f", 0.0067, 0.3903, 0.1133], ["O", "8f", 0.0485, 0.1504, 0.6872], ["O", "8f", 0.063, 0.1889, 0.9702], ["O", "8f", 0.0913, 0.2877, 0.5768], ["O", "8f", 0.1351, 0.2897, 0.3783], ["O", "8f", 0.2146, 0.0726, 0.5443], ["O", "8f", 0.2189, 0.3232, 0.296], ["O", "8f", 0.2486, 0.0542, 0.9043]], "relaxed_in": "r²SCAN", "starting_structure": "a calculated one from the Materials Project", "slab": {"atoms": 208, "thickness_A": 30.8, "surface_cell": {"a": 4.92, "b": 18.14, "gamma": 90.0}}}, "values": {"mean_surface_energy_J_per_m2": null, "ionisation_energy_eV": null, "electron_affinity_eV": null}, "ground_state": {"method": "r²SCAN", "program": "dft", "energy_above_hull_meV_per_atom": 6, "magnetic_order": "antiferromagnetic"}, "notes_on_the_results": {"notes": ["The slab, or the cell that it's set against, may not have kept the crystal's state of spins and orbitals, since the slab has under a quarter of that cell's gap. So its figures are unreliable, and none is given as a value.", "The remaining notes are on the crystal's structure and ground state.", "Without a U, the gap in r²SCAN of a compound with moments on an open d shell can be several times too narrow."], "on_the_method": {"known_error": "None applies, since it gives no value."}}, "run_times": {"this_property": ["The learned potential PET-OMat, first guess at the structure, which DFT may not use (104 atoms): 20 s on 4 vCPUs (AMD EPYC).", "The learned potential PET-OMat, screening and relaxations of candidate slabs, 6 runs: from 7 s (at most 96 atoms) to 7.4 min (at most 200 atoms, 3 faces) on 16 vCPUs (AMD EPYC), summing to 17 min.", "r²SCAN single point, 17 runs (spin-polarised): from 71 s (104 atoms, 4 k-points, cell with vacuum) to 14 min (208 atoms, 12 k-points, cell with vacuum) on 16 vCPUs (AMD EPYC), summing to 93 min.", "r²SCAN single point, 3 runs (208 atoms, 33 k-points, spin-polarised, cell with vacuum): 13 to 35 min each on 32 vCPUs (Intel Xeon), summing to 72 min.", "r²SCAN relaxation in a fixed cell, 6 runs (104 atoms, spin-polarised, cell with vacuum): from 1.7 min (4 k-points, 7 steps) to 11 min (16 k-points, 9 steps) on 16 vCPUs (AMD EPYC), summing to 30 min.", "r²SCAN relaxation in a fixed cell, 4 runs (208 atoms, spin-polarised, cell with vacuum): from 8.3 min (10 k-points, 8 steps) to 19 min (16 k-points, 9 steps) on 32 vCPUs (AMD EPYC), summing to 52 min.", "r²SCAN single point with band energies, 4 runs (spin-polarised): from 30 s (104 atoms, 4 k-points, bands at 1 k-point) to 20 min (208 atoms, 12 k-points, bands at 18 k-points, cell with vacuum) on 16 vCPUs (AMD EPYC), summing to 37 min.", "r²SCAN single point with band energies, 2 runs (208 atoms, 33 k-points, bands at 14 k-points, spin-polarised, cell with vacuum): 42 to 45 min each on 32 vCPUs (Intel Xeon).", "HSE06 single point with band energies (104 atoms, 4 k-points, bands at 1 k-point, spin-polarised): 2.6 min on 32 vCPUs (AMD EPYC).", "HSE06 single point, 2 runs (104 atoms, 4 k-points, spin-polarised, cell with vacuum): 11 to 12 min each on 16 vCPUs (AMD EPYC).", "HSE06 single point, 2 runs (104 atoms, 10 k-points, spin-polarised, cell with vacuum): 8.8 to 27 min each on 32 vCPUs.", "Together these used 187 vCPU-hours.", "These runs were for 4 cuts of its faces together."]}}